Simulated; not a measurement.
{"material": "amorphous Ge₂₁Se₇₉", "nominal_atomic_percent": {"Ge": 21.0, "Se": 79.0}, "how_its_cells_were_made": "A learned potential (a NEP) cooled 6 melts of about 100 atoms (starting temperature 1200 K) at 0.7 K/ps, under 0.3 GPa, and another, PET-MAD, annealed them. VASP, in r²SCAN+rVV10 without spin, then relaxed each glass's atoms and volume at 0 K. The melts were cooled under a load, which was chosen to bring six trial glasses near their measured densities. So fast a quench leaves more disorder than a real glass has, and the composition may really crystallise or unmix.", "cells": 6, "density": {"method": "The volume that VASP's r²SCAN+rVV10 gave after the learned potential's quench.", "known_error": "It was about 4% under the measured density in 32 chalcogenide glasses and films.", "g_per_cm3": 4.18}, "thermal_conductivity": {"method": "Calculated by the harmonic theory of Allen and Feldman, in r²SCAN+rVV10 without spin, by our plane-wave PAW DFT code. That relaxed each cell's atoms again at its volume, to 0.003 eV/Å, and found its force constants by perturbation theory, at 300 eV and Γ. They were interpolated to 4×4×4 wavevectors, with the long-ranged forces of the Born charges. Those forces are left out in cell 2, where the filled and empty levels at that k-point, which may be a defect's, lie within 0.5 eV, and the levels there are smeared by 0.05 eV. A mode's diffusivity sums its couplings to the others by the heat flux, and we gave that sum's delta function a Gaussian's standard deviation of 0.38 to 0.39 meV, which is four spacings of the lower half of the modes. The modes have Bose–Einstein statistics, and the structure is frozen at every temperature. Anharmonicity, the long free paths of sound waves, any electrons' heat and a film's interfaces are left out.", "known_error": "It usually reads low, and it failed its check on changes. For about 35 chalcogenide glasses and films at room temperature, it gave a median of about 0.75 of the measured value, and 0.6 to 1.15 for eight in ten. Most bulk selenides read about 0.7, as did Ge₂Sb₂Te₅, the best-measured film, while one laboratory's films and two Te-rich glasses mostly read high. It followed the changes among bulk Ge–Ga–Se glasses, but among like tellurides it did worse than assuming none. Other temperatures are unchecked, and many such glasses soften or crystallise below 600 K.", "numerical_tests": "In tests on about ten chalcogenide cells, another k-point moved the value at 300 K by up to 4%, and the recommended 500 eV by about 1% at most. Leaving out the Born charges' forces lowered it by 2 to 6%. VASP's force constants, with our own sum, gave 7% more in one cell. Twice the atoms moved GeSe₂'s by −1 ± 3%.", "at_300_k_w_per_m_k": 0.131, "its_standard_error_over_the_cells": 0.003, "by_cell_at_300_k_w_per_m_k": {"1": 0.123, "2": 0.139, "3": 0.137, "4": 0.125, "5": 0.133, "6": 0.13}, "thermal_diffusivity_at_300_k_mm2_per_s": 0.103, "by_temperature_w_per_m_k": {"100 K": 0.118, "150 K": 0.125, "200 K": 0.128, "250 K": 0.13, "300 K": 0.131, "400 K": 0.132, "500 K": 0.132, "600 K": 0.133}}, "minimum_thermal_conductivity": {"method": "Cahill and Pohl's formula, for comparison, with the speeds of sound from Voigt's averages of VASP's r²SCAN+rVV10 elastic constants. For those a learned potential proposed how the ions follow a strain.", "known_error": "It reads high. For about 35 chalcogenides, the value at 300 K was a median 1.3 times the measured one, and 1.1 to 2.1 for eight in ten. Such cells' Young's moduli average about 14% under the measured ones, so the speeds are probably a little low.", "longitudinal_and_transverse_speeds_km_per_s": [2.06, 1.13], "at_300_k_w_per_m_k": 0.24, "at_high_temperature_w_per_m_k": 0.24}, "thermodynamics": {"method": "Our harmonic sums over the same r²SCAN+rVV10 modes of our DFT code, at constant volume.", "known_error": "They weren't checked against measurements. They leave out anharmonicity, expansion, the glass transition and the configurational entropy.", "heat_capacity_j_per_g_k": {"100 K": 0.219, "150 K": 0.262, "200 K": 0.284, "250 K": 0.296, "300 K": 0.303, "400 K": 0.311, "500 K": 0.315, "600 K": 0.317}, "vibrational_entropy_at_300_k_j_per_k_and_mole_of_atoms": 41.4, "zero_point_energy_mev_per_atom": 27.4}, "vibrations": {"method": "Our sums over the same harmonic r²SCAN+rVV10 modes and Allen–Feldman diffusivities of our DFT code, with the cells pooled. A participation ratio is 1 where all atoms share a mode's energy equally.", "known_error": "They weren't checked against measurements. In four cells of various glasses, VASP's wavenumbers agreed within about 5 cm⁻¹ (root mean square). So small a cell describes the lowest band poorly, and overstates a localised mode's participation ratio.", "columns": ["per cent of the modes", "their mean diffusivity in mm²/s", "per cent of the conductivity at 300 K", "their mean participation ratio at Γ", "per cent of the infrared intensity at Γ, by the Born charges of cells 1, 3, 4, 5 and 6"], "by_wavenumber_per_cm": {"0 to 20": [3.5, 0.383, 13.8, 0.39, 0.1], "20 to 40": [9.2, 0.257, 24.1, 0.47, 0.5], "40 to 60": [10.4, 0.188, 19.9, 0.44, 0.9], "60 to 80": [10.4, 0.141, 15.0, 0.44, 1.6], "80 to 100": [9.9, 0.102, 10.2, 0.4, 2.6], "100 to 120": [8.6, 0.071, 6.1, 0.36, 3.1], "120 to 140": [6.0, 0.045, 2.7, 0.26, 1.5], "140 to 160": [1.7, 0.015, 0.3, 0.16, 0.4], "160 to 180": [0.3, 0.01, 0.0, 0.09, 1.3], "180 to 200": [5.0, 0.009, 0.4, 0.09, 1.9], "200 to 220": [2.8, 0.005, 0.1, 0.06, 1.9], "220 to 240": [3.7, 0.005, 0.2, 0.06, 6.6], "240 to 260": [7.2, 0.027, 1.8, 0.14, 32.5], "260 to 280": [9.8, 0.033, 2.9, 0.19, 23.4], "280 to 300": [7.1, 0.028, 1.7, 0.16, 12.9], "300 to 320": [4.1, 0.022, 0.8, 0.11, 8.1], "320 to 340": [0.3, 0.003, 0.0, 0.04, 0.8]}}, "dielectric_response": {"method": "Perturbation theory in r²SCAN+rVV10 by our DFT code, on one shifted k-point, with the ions' part from the harmonic modes at Γ. One soft mode can dominate that part in a cell, so these are medians over cells 1, 3, 4, 5 and 6.", "known_error": "These weren't checked against measurements, and defect levels in a quenched cell's gap can inflate them. In 99 chalcogenide cells the electronic constant was a median 6% above that of a method in VASP, and the static one 9%.", "electronic_dielectric_constant": 6.22, "static_dielectric_constant": 7.7, "mean_born_charges_e": {"Ge": 2.36, "Se": -0.63}}, "run_times": ["r²SCAN+rVV10 relaxation, perturbation theory with a field and Allen–Feldman sums in our DFT code, 5 runs (100 atoms): 988 to 1,407 s each on 16 vCPUs (AMD EPYC).", "r²SCAN+rVV10 relaxation, perturbation theory and Allen–Feldman sums in our DFT code (100 atoms): 988 s on 16 vCPUs (AMD EPYC)."]}